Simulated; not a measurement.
{"material": "amorphous Si₁O₀.₄₄N₁.₀₄ on GaN", "family": "amorphous insulators on GaN and silicon carbide", "design": {"channel": "GaN", "host": "Si", "guest": "Si", "share": 0.2, "nitrogen": 0.7}, "what": "one cell of amorphous Si₁O₀.₄₄N₁.₀₄", "formula": "N54O23Si52", "method": "Quenched from the melt with the learned potential PET-MAD, which also gave the vibrations, and relaxed with its cell in r²SCAN (our DFT code). The gap with vibrations is from one snapshot, so its difference from the gap at rest is noisy. A gap is at Γ. It passes over one filled level for every 20 anions, and up to as many empty ones that are spread over fewer than ten atoms. The optical permittivity is from r²SCAN in VASP.", "check_against_measurements": {"summary": "Barriers for holes were compared with 18 photoemission values from three groups, mostly of simple oxides on GaN. A change of insulator within one group's values was 0.63 eV off, against 1.03 eV for predicting no change, but among the metal oxides alone it was hardly better than predicting no change. Barriers for electrons failed the same check (1.6 eV off, no better than no change), and oxynitrides, the interface's own dipole and the other properties are unchecked.", "properties": {"barrier for holes": {"bar": "missed, with an error in a change of 0.63 eV, where 0.5 was allowed and predicting no change gives 1.03", "least_change_taken_as_resolved": "0.65 eV"}}, "failed": {"barrier for electrons": "an error in a change of 1.63 eV, against a bar of 0.50 and 1.60 for predicting no change"}}, "known_limit": "Against 12 measured cases on GaN and SiC, ten of this method's conduction edges were within about 0.8 eV, as often high as low. MgO's was about 3 eV too low, and that of an oxide of Al and Ti 1.5 eV too high. So a change in the barrier for electrons between insulators was no better than predicting none.", "caveats": ["By our own rule, a cell is partly crystallised if its cations' strongest Bragg peak is over half a perfect crystal's. Glassy ones have 0.15 to 0.4 of it, and some lie between.", "The hybrid's gaps of these glasses can miss those of real films by about 2 eV either way. Silica's is 9.9 eV against a measured 8.9 (Afanas'ev and Stesmans, 2000), and MgO's barriers on GaN are 2.3 eV for holes and 0.1 for electrons, against a measured 1.2 and 2.8 (Supardan and colleagues, 2019)."], "quench_ps": 14.4, "partly_crystallised": false, "density_g_cm3": 2.481, "optical_permittivity_zz": 3.132, "gap_ev": {"r2scan": 2.907, "hse06": 3.795, "dielectric_dependent_pbe0": 5.146, "dielectric_dependent_pbe0_with_vibrations": 5.01}, "cations": {"Si": {"anions_around": 3.923, "median_bond_angstrom": 1.72}}, "largest_force_left_ev_angstrom": 0.054, "structure_from_learned_potential": {"lattice_angstrom": [[12.041, 0.0, 0.0], [0.0, 12.041, 0.0], [0.0, 0.0, 12.041]], "sites_fractional": [["N", 0.3187, 0.6594, 0.9968], ["N", 0.2409, 0.7639, 0.756], ["N", 0.2515, 0.2718, 0.0466], ["Si", 0.0857, 0.963, 0.0532], ["N", 0.5494, 0.5302, 0.452], ["Si", 0.7353, 0.4775, 0.1314], ["N", 0.6579, 0.1, 0.1927], ["N", 0.8772, 0.3297, 0.953], ["Si", 0.3707, 0.6855, 0.2894], ["N", 0.308, 0.5801, 0.2366], ["N", 0.4166, 0.6841, 0.812], ["N", 0.1005, 0.0864, 0.544], ["N", 0.1083, 0.8428, 0.5687], ["N", 0.3526, 0.2382, 0.8543], ["Si", 0.0371, 0.0828, 0.8925], ["N", 0.9539, 0.5249, 0.8304], ["O", 0.694, 0.1659, 0.8884], ["Si", 0.2755, 0.1259, 0.8202], ["N", 0.5666, 0.5625, 0.8955], ["O", 0.1385, 0.1381, 0.825], ["Si", 0.1249, 0.2255, 0.072], ["Si", 0.6895, 0.8768, 0.032], ["O", 0.5654, 0.1965, 0.7083], ["Si", 0.3229, 0.7565, 0.8897], ["Si", 0.1467, 0.8443, 0.1997], ["Si", 0.7669, 0.7024, 0.2343], ["Si", 0.2763, 0.9566, 0.4013], ["Si", 0.6499, 0.4942, 0.5497], ["Si", 0.796, 0.0635, 0.1478], ["O", 0.5211, 0.0139, 0.5672], ["N", 0.0367, 0.7009, 0.3726], ["Si", 0.72, 0.8126, 0.7936], ["Si", 0.1183, 0.786, 0.6939], ["Si", 0.8214, 0.1968, 0.9313], ["O", 0.7363, 0.0666, 0.7061], ["Si", 0.2234, 0.1306, 0.5719], ["O", 0.2354, 0.2668, 0.5583], ["Si", 0.4562, 0.9005, 0.249], ["Si", 0.5329, 0.2948, 0.626], ["Si", 0.6687, 0.853, 0.3831], ["N", 0.3129, 0.0696, 0.472], ["N", 0.7765, 0.6814, 0.7948], ["O", 0.7917, 0.9629, 0.0518], ["Si", 0.6404, 0.4797, 0.3454], ["N", 0.5918, 0.9011, 0.2722], ["Si", 0.41, 0.3581, 0.813], ["Si", 0.5261, 0.9157, 0.908], ["N", 0.0359, 0.3125, 0.1312], ["Si", 0.5335, 0.9215, 0.6658], ["Si", 0.6353, 0.0384, 0.3171], ["Si", 0.367, 0.1976, 0.9928], ["O", 0.904, 0.6792, 0.1823], ["O", 0.027, 0.8965, 0.1555], ["N", 0.7342, 0.7557, 0.1018], ["O", 0.7384, 0.475, 0.4438], ["Si", 0.4176, 0.5564, 0.4861], ["Si", 0.3675, 0.7124, 0.6858], ["N", 0.636, 0.8231, 0.9066], ["Si", 0.6166, 0.4316, 0.9218], ["Si", 0.0283, 0.6497, 0.2488], ["N", 0.5863, 0.374, 0.275], ["O", 0.6488, 0.8493, 0.6827], ["N", 0.3933, 0.4029, 0.1578], ["N", 0.3914, 0.87, 0.9405], ["O", 0.826, 0.3844, 0.1767], ["Si", 0.8441, 0.6797, 0.0493], ["N", 0.0436, 0.939, 0.9172], ["N", 0.3159, 0.0705, 0.9546], ["N", 0.8324, 0.8983, 0.8213], ["O", 0.1996, 0.3815, 0.2738], ["Si", 0.1082, 0.4259, 0.1834], ["Si", 0.3507, 0.3335, 0.5397], ["Si", 0.4541, 0.803, 0.4783], ["N", 0.8185, 0.5438, 0.027], ["N", 0.3925, 0.6859, 0.4227], ["N", 0.8737, 0.0309, 0.2536], ["O", 0.5249, 0.0972, 0.3677], ["Si", 0.0608, 0.8195, 0.4299], ["O", 0.0272, 0.5157, 0.2368], ["N", 0.6274, 0.4077, 0.0612], ["Si", 0.9125, 0.6441, 0.7887], ["N", 0.4844, 0.21, 0.0759], ["Si", 0.6312, 0.1094, 0.7805], ["N", 0.1377, 0.7053, 0.165], ["N", 0.4307, 0.8233, 0.6181], ["Si", 0.8522, 0.0223, 0.7546], ["O", 0.4069, 0.7785, 0.2029], ["N", 0.7029, 0.5719, 0.2403], ["O", 0.6397, 0.3632, 0.5929], ["Si", 0.3364, 0.9598, 0.0401], ["N", 0.2145, 0.9144, 0.0942], ["Si", 0.4571, 0.1022, 0.4837], ["N", 0.1862, 0.4881, 0.0787], ["N", 0.4168, 0.0006, 0.157], ["Si", 0.0225, 0.9793, 0.5563], ["N", 0.7302, 0.4514, 0.8383], ["N", 0.7863, 0.7934, 0.3379], ["Si", 0.9512, 0.8424, 0.8731], ["O", 0.5871, 0.7901, 0.4678], ["O", 0.2897, 0.0916, 0.6904], ["N", 0.3601, 0.4522, 0.9159], ["N", 0.0738, 0.1045, 0.0329], ["N", 0.0032, 0.7549, 0.7674], ["N", 0.6371, 0.5806, 0.6536], ["O", 0.5375, 0.3437, 0.8573], ["O", 0.9403, 0.9892, 0.6614], ["N", 0.4562, 0.2375, 0.5198], ["Si", 0.6716, 0.573, 0.7837], ["Si", 0.237, 0.6181, 0.1077], ["N", 0.3431, 0.441, 0.4344], ["Si", 0.5293, 0.3476, 0.1524], ["Si", 0.8539, 0.4619, 0.905], ["N", 0.9089, 0.1181, 0.8463], ["Si", 0.8925, 0.3025, 0.0944], ["N", 0.5337, 0.9982, 0.7908], ["N", 0.1726, 0.8856, 0.3392], ["N", 0.4152, 0.3736, 0.6694], ["Si", 0.4271, 0.5818, 0.9088], ["O", 0.9276, 0.7473, 0.968], ["N", 0.8403, 0.1734, 0.0713], ["Si", 0.3009, 0.4097, 0.0439], ["N", 0.9587, 0.9182, 0.4445], ["Si", 0.5403, 0.0813, 0.1116], ["Si", 0.8516, 0.9437, 0.3542], ["O", 0.3668, 0.6016, 0.6073], ["N", 0.5803, 0.9774, 0.0227], ["Si", 0.3225, 0.4403, 0.2852], ["N", 0.7235, 0.9827, 0.4161], ["N", 0.4008, 0.8973, 0.3829]]}, "structure_after_r2scan": {"lattice_angstrom": [[11.98, -0.166, -0.047], [-0.166, 12.263, 0.049], [-0.047, 0.049, 11.78]], "sites_fractional": [["N", 0.3217, 0.6567, 0.0004], ["N", 0.2435, 0.757, 0.7623], ["N", 0.252, 0.27, 0.0503], ["Si", 0.0863, 0.9611, 0.052], ["N", 0.5436, 0.537, 0.4501], ["Si", 0.7367, 0.4745, 0.1352], ["N", 0.6665, 0.0944, 0.1914], ["N", 0.8735, 0.3323, 0.9506], ["Si", 0.3491, 0.6929, 0.2963], ["N", 0.3054, 0.5801, 0.2389], ["N", 0.4245, 0.6874, 0.8191], ["N", 0.1514, 0.0256, 0.516], ["N", 0.1021, 0.8231, 0.5701], ["N", 0.3505, 0.2402, 0.8561], ["Si", 0.0414, 0.0819, 0.8898], ["N", 0.9513, 0.529, 0.8284], ["O", 0.6997, 0.1652, 0.8831], ["Si", 0.2806, 0.1256, 0.8181], ["N", 0.5659, 0.5621, 0.9032], ["O", 0.143, 0.1315, 0.8154], ["Si", 0.1246, 0.2225, 0.0768], ["Si", 0.6901, 0.8774, 0.0321], ["O", 0.5742, 0.2007, 0.7026], ["Si", 0.3281, 0.7557, 0.8946], ["Si", 0.1452, 0.8376, 0.1966], ["Si", 0.763, 0.7007, 0.2363], ["Si", 0.2534, 0.9683, 0.418], ["Si", 0.643, 0.5085, 0.555], ["Si", 0.8022, 0.0605, 0.1468], ["O", 0.5203, 0.0205, 0.5618], ["N", 0.0295, 0.6855, 0.3753], ["Si", 0.7208, 0.8173, 0.7845], ["Si", 0.1209, 0.7729, 0.6986], ["Si", 0.8268, 0.1974, 0.9273], ["O", 0.7443, 0.0712, 0.6951], ["Si", 0.2459, 0.1242, 0.5604], ["O", 0.2331, 0.2576, 0.5571], ["Si", 0.4413, 0.9068, 0.2605], ["Si", 0.5339, 0.3018, 0.6282], ["Si", 0.6605, 0.8513, 0.3867], ["N", 0.327, 0.0894, 0.4472], ["N", 0.7742, 0.687, 0.7941], ["O", 0.7961, 0.9618, 0.0485], ["Si", 0.6389, 0.4846, 0.3492], ["N", 0.5794, 0.9054, 0.2806], ["Si", 0.4072, 0.3601, 0.8154], ["Si", 0.5291, 0.9196, 0.9053], ["N", 0.0351, 0.3087, 0.1323], ["Si", 0.5326, 0.9274, 0.6602], ["Si", 0.6405, 0.0354, 0.319], ["Si", 0.3671, 0.1973, 0.9974], ["O", 0.9, 0.6795, 0.1833], ["O", 0.0251, 0.8887, 0.1506], ["N", 0.7305, 0.7552, 0.1012], ["O", 0.7357, 0.4913, 0.4523], ["Si", 0.4127, 0.5598, 0.4903], ["Si", 0.372, 0.7118, 0.6914], ["N", 0.6391, 0.8307, 0.901], ["Si", 0.6153, 0.433, 0.9232], ["Si", 0.0239, 0.6424, 0.246], ["N", 0.593, 0.3739, 0.2815], ["O", 0.6482, 0.857, 0.6739], ["N", 0.3937, 0.4029, 0.1642], ["N", 0.3932, 0.8726, 0.9404], ["O", 0.8265, 0.3812, 0.1777], ["Si", 0.8387, 0.6801, 0.0477], ["N", 0.0445, 0.9409, 0.9124], ["N", 0.3201, 0.0708, 0.9532], ["N", 0.8392, 0.901, 0.8024], ["O", 0.1954, 0.3828, 0.2774], ["Si", 0.1052, 0.4235, 0.1832], ["Si", 0.3487, 0.3326, 0.5394], ["Si", 0.4405, 0.8063, 0.4816], ["N", 0.8188, 0.5441, 0.0282], ["N", 0.378, 0.6871, 0.4309], ["N", 0.8795, 0.0233, 0.2545], ["O", 0.5421, 0.1098, 0.365], ["Si", 0.0596, 0.805, 0.4241], ["O", 0.0215, 0.5115, 0.2292], ["N", 0.6277, 0.405, 0.0638], ["Si", 0.9088, 0.6458, 0.7889], ["N", 0.4856, 0.2093, 0.083], ["Si", 0.638, 0.1106, 0.7714], ["N", 0.1342, 0.6996, 0.1613], ["N", 0.4266, 0.8275, 0.6245], ["Si", 0.8612, 0.0279, 0.7433], ["O", 0.3888, 0.7868, 0.2101], ["N", 0.7042, 0.5695, 0.2412], ["O", 0.6368, 0.3803, 0.6018], ["Si", 0.3379, 0.9603, 0.04], ["N", 0.2142, 0.9114, 0.091], ["Si", 0.4653, 0.1141, 0.475], ["N", 0.1855, 0.4842, 0.0771], ["N", 0.4159, 0.0032, 0.1589], ["Si", 0.0332, 0.9553, 0.5541], ["N", 0.7263, 0.4585, 0.8355], ["N", 0.7766, 0.7916, 0.3403], ["Si", 0.9505, 0.8443, 0.8692], ["O", 0.5737, 0.7884, 0.4685], ["O", 0.3004, 0.0902, 0.6865], ["N", 0.3596, 0.4524, 0.9179], ["N", 0.0788, 0.1011, 0.0335], ["N", 0.003, 0.7527, 0.7714], ["N", 0.6223, 0.5931, 0.6584], ["O", 0.5359, 0.3457, 0.8569], ["O", 0.9643, 0.0133, 0.6533], ["N", 0.4592, 0.246, 0.5174], ["Si", 0.6666, 0.5798, 0.7883], ["Si", 0.2345, 0.6136, 0.1084], ["N", 0.3388, 0.4424, 0.439], ["Si", 0.5301, 0.3465, 0.1591], ["Si", 0.851, 0.4637, 0.9035], ["N", 0.9141, 0.1203, 0.8426], ["Si", 0.8914, 0.3019, 0.0943], ["N", 0.5381, 0.0024, 0.7863], ["N", 0.168, 0.8735, 0.3379], ["N", 0.4121, 0.3728, 0.67], ["Si", 0.4269, 0.5824, 0.9145], ["O", 0.9211, 0.7546, 0.9693], ["N", 0.8468, 0.1717, 0.0697], ["Si", 0.3003, 0.4076, 0.0467], ["N", 0.9586, 0.9031, 0.4445], ["Si", 0.5431, 0.0803, 0.1137], ["Si", 0.8504, 0.9357, 0.3554], ["O", 0.3665, 0.6003, 0.6166], ["N", 0.5825, 0.9776, 0.0238], ["Si", 0.3198, 0.4435, 0.288], ["N", 0.7259, 0.976, 0.4192], ["N", 0.3815, 0.9012, 0.395]]}, "run_times": ["r²SCAN and HSE06 on the channel's crystal in our DFT code (4 atoms): 11 s on 16 vCPUs (Intel Xeon).", "melt, quench and vibrations of the glass with PET-MAD, 6 runs (129 atoms): 2,822 to 3,154 s each on 4 vCPUs (AMD EPYC).", "r²SCAN relaxation of the glass in our DFT code, 5 runs (129 atoms): 83 to 142 s each on 16 vCPUs (AMD EPYC, Intel Xeon).", "levels of the glass in our DFT code, once with HSE06 and twice with dielectric-dependent PBE0, 5 runs (129 atoms): 141 to 441 s each on 16 vCPUs (AMD EPYC, Intel Xeon).", "r²SCAN relaxation of the glass in our DFT code, with no result: 363 s on 16 vCPUs (Intel Xeon).", "melt and quench of the insulator on the channel with PET-MAD, 10 runs (311 atoms): 943 to 1,891 s each on 16 vCPUs (AMD EPYC, Intel Xeon).", "r²SCAN relaxation of the stack in our DFT code, 10 runs (401 atoms): 306 to 1,859 s each on 16 vCPUs (AMD EPYC, Intel Xeon)."]}